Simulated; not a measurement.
{"formula": "La2CoNiSn4", "space_group": "Amm2", "property": "electric field gradients and quadrupole couplings", "method": {"name": "r²SCAN", "program": "our DFT code", "known_error": "In our tests on 74 crystals, none a known magnet or with a U, 83 quadrupole couplings lay typically 10% from the measured ones, but small ones can be far off, and in four salts with nearly degenerate d orbitals Fe's Mössbauer splittings were mostly 1.6 to 3 times too large."}, "notes": ["The gradients are for atoms at rest. Vzz is the tensor's principal value of largest size. A coupling is the size of eQVzz/h, for the isotope's tabulated quadrupole moment Q (Stone, IAEA, INDC(NDS)-0833, 2021). A site's number counts its element's sites in the structure's order.", "Spin–orbit coupling is left out, which can move the gradients at and beside Sn. In our tests it moved some heavy elements' by next to nothing, and Bi's in Bi₂Se₃ by over half.", "The gradient at Ni is less sure than the known error says. In our repeats of gradients over 0.3 × 10²¹ V/m² that passed our other checks, our DFT code's and VASP's sizes differed by over a quarter at 17 of 48 sites of Ni and 12 of 44 of Ir, against 4% of all others.", "The gradients are those of the magnetic state, whose order, uneven filling of the orbitals or slight distortion can give a site a gradient or an asymmetry that the structure's symmetry forbids. Where it makes a site's atoms differ, the largest is given. An NQR line leaves out the hyperfine field of that order, which would split it.", "The remaining notes are on the crystal's structure and ground state.", "r²SCAN puts the magnetic metals Cr, Fe and Co too low in energy beside many of their compounds, so one that has been made can seem unstable, most of all where that element is among its competing phases."], "caution": "Some of these results are doubtful; see the notes after them.", "structure": {"cell": {"a": 4.538, "b": 4.527, "c": 18.492}, "sites": [["La", "2a", 0, 0, 0], ["La", "2b", 0.5, 0, 0.2212], ["Co", "2a", 0, 0, 0.7892], ["Ni", "2b", 0.5, 0, 0.428], ["Sn", "2a", 0, 0, 0.3612], ["Sn", "2a", 0, 0, 0.6542], ["Sn", "2b", 0.5, 0, 0.5617], ["Sn", "2b", 0.5, 0, 0.8606]], "relaxed_in": "r²SCAN", "starting_structure": "a calculated one from the Open Quantum Materials Database"}, "values": {"sites": {"La1": {"Vzz_1e21_V_per_m2": 3.53, "asymmetry": 0.89, "isotope": "139La", "quadrupole_coupling_size_MHz": 17.6, "highest_NQR_line_MHz": 3.44}, "La2": {"Vzz_1e21_V_per_m2": 4.65, "asymmetry": 0.56, "isotope": "139La", "quadrupole_coupling_size_MHz": 23.2, "highest_NQR_line_MHz": 4.8}, "Co": {"Vzz_1e21_V_per_m2": 0.91, "asymmetry": 0.73, "Vzz_axis": "along a", "isotope": "59Co", "quadrupole_coupling_size_MHz": 9.21, "highest_NQR_line_MHz": 1.86}, "Ni": {"Vzz_1e21_V_per_m2": -1.4, "asymmetry": 0.1, "isotope": "61Ni", "quadrupole_coupling_size_MHz": 5.49, "highest_NQR_line_MHz": 2.75}, "Sn1": {"Vzz_1e21_V_per_m2": -14.7, "asymmetry": 0.12}, "Sn2": {"Vzz_1e21_V_per_m2": 11.2, "asymmetry": 0.32}, "Sn3": {"Vzz_1e21_V_per_m2": 10.9, "asymmetry": 0.41}, "Sn4": {"Vzz_1e21_V_per_m2": -14.4, "asymmetry": 0.04}}}, "ground_state": {"method": "r²SCAN", "program": "our DFT code", "energy_above_hull_meV_per_atom": 14, "magnetic_order": "antiferromagnetic"}, "notes_on_the_results": {"notes": ["By Löwdin's projections, Co's d orbitals hold 7.93 electrons, and dxy + dx²−y² − (dxz + dyz)/2 − dz² is +0.02, with z along the axis of Vzz. These counts move charge from anions to cations, so they compare only between sites with like neighbours, and to about 0.03 electron. A positive imbalance makes Vzz more positive, but uneven p orbitals, which aren't counted, often outweigh it.", "At La1, La2, Ni, Sn1, Sn2, Sn3 and Sn4, a coarser mesh of k-points may change the gradient by up to a quarter, or by 0.04 × 10²¹ V/m² where it is small.", "Where the asymmetry is near 1, Vzz's sign and axis say little.", "The remaining notes are on the crystal's structure and ground state.", "Only some starts reach its moments, and DFT often gives such a metal moments that the real one lacks, so this one's may not be real.", "In its magnetic order, a distortion shifts atoms by up to 0.04 Å, which is averaged out in the structure that is given."]}, "run_times": {"this_property": ["Our DFT code, r²SCAN single point with electric field gradients, 2 runs (16 atoms, spin-polarised): 1.8 min (252 k-points) and 4.6 min (605 k-points) on 16 vCPUs (AMD EPYC).", "Our DFT code, r²SCAN single point (16 atoms, 252 k-points, spin-polarised): 1.8 min on 16 vCPUs (AMD EPYC).", "Together these used 2.2 vCPU-hours."]}}